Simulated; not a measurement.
{"formula": "K3PtIn3O8", "space_group": "R-3m", "property": "electric field gradients and quadrupole couplings", "method": {"name": "r²SCAN", "program": "dft", "known_error": "In our tests on 74 crystals, 83 quadrupole couplings of various elements lay typically 10% from the measured ones, and within 25% four times in five, though small ones can be far off."}, "notes": ["The gradients are for atoms at rest. Vzz is the tensor's principal value of largest size. A coupling is the size of eQVzz/h, for the isotope's tabulated quadrupole moment Q (Stone, IAEA, INDC(NDS)-0833, 2021). A site's number counts its element's sites in the structure's order.", "Spin–orbit coupling is left out, which can move the gradients at and beside Pt and In. In our tests it moved some heavy elements' by next to nothing, and Bi's in Bi₂Se₃ by over half.", "The remaining notes are on the crystal's structure and ground state.", "The gap of an oxide of Zn, Cd, In or tetravalent Sn in r²SCAN is often half the real one.", "With spin–orbit coupling a gap in r²SCAN is usually too narrow, so it needn't be nearer the real one than the gap without."], "values": {"sites": {"K": {"Vzz_1e21_V_per_m2": -5.0, "asymmetry": 0.19, "isotope": "39K", "quadrupole_coupling_size_MHz": 7.29, "highest_NQR_line_MHz": 3.67}, "Pt": {"Vzz_1e21_V_per_m2": null}, "In": {"Vzz_1e21_V_per_m2": 10.0, "asymmetry": 0.12, "Vzz_axis": "at 77° to its shortest bond (to O)", "isotope": "115In", "quadrupole_coupling_size_MHz": 187, "highest_NQR_line_MHz": 31.2}, "O1": {"Vzz_1e21_V_per_m2": -2.16, "asymmetry": 0.0, "isotope": "17O", "quadrupole_coupling_size_MHz": 1.33, "highest_NQR_line_MHz": 0.4}, "O2": {"Vzz_1e21_V_per_m2": 9.83, "asymmetry": 0.36, "isotope": "17O", "quadrupole_coupling_size_MHz": 6.09, "highest_NQR_line_MHz": 1.78}}}, "structure": {"cell": {"a": 6.51, "c": 18.417}, "sites": [["K", "9d", 0.5, 0, 0.5], ["Pt", "3a", 0, 0, 0], ["In", "9e", 0.5, 0, 0], ["O", "6c", 0, 0, 0.2722], ["O", "18h", 0.1561, 0.8439, 0.0575]], "relaxed_in": "r²SCAN", "starting_structure": "a guess, made by putting other elements into another crystal's structure, and relaxing or resizing it with learned potentials"}, "ground_state": {"method": "r²SCAN", "program": "dft", "energy_above_hull_meV_per_atom": 0, "magnetic_order": "none"}, "notes_on_the_results": {"notes": ["In 10²¹ V/m², Vzz comes out as −2.68 (asymmetry 0.00) at Pt. That isn't given as a value, since it's what is left of large parts that cancel, on which our codes have disagreed.", "Among the atoms of In, Vzz lies along 3 different directions.", "By Löwdin's projections, In's p orbital along the axis of Vzz holds 0.38 electrons, and the two across it 0.42 each on average. These counts move charge from anions to cations, so they compare only between sites with like neighbours, and to about 0.03 electron. In our tests an imbalance of under 0.2 electron followed the gradient poorly."]}, "run_times": {"this_property": ["r²SCAN single point with electric field gradients (15 atoms, 200 k-points): 15 s on 4 vCPUs (Intel Xeon).", "r²SCAN single point (15 atoms, 200 k-points): 9 s on 4 vCPUs (AMD EPYC).", "Together these used 96 vCPU-seconds."]}}